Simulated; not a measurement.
{"formula": "Li3Fe2RhO6", "space_group": "C2/m", "property": "band gap", "method": {"name": "HSE06, without phonons or spin–orbit coupling", "program": "dft", "known_error": "In our tests on 44 magnetic insulators of 3d metals, HSE06 missed the measured gap, mostly an edge of absorption, by 0.7 eV on average, and was usually too wide."}, "notes": ["Whether the gap is direct is judged in the zone of the magnetic cell, which is twice as large as the crystal's primitive cell and folds its bands.", "Excitations within a partly filled d shell can absorb light far below this gap.", "The remaining notes are on the crystal's structure and ground state.", "r²SCAN+U can choose the wrong magnetic order, or give one to a crystal that really has none."], "values": {"band_gap_eV": 2.95, "gap_type": "indirect", "least_direct_gap_eV": 3.04, "sizes_of_the_largest_moments_within_atomic_spheres_μB": {"Fe": 4.04, "O": 0.22}}, "structure": {"cell": {"a": 5.117, "b": 8.865, "c": 5.135, "beta": 109.34}, "sites": [["Li", "2a", 0, 0, 0], ["Li", "4g", 0, 0.3376, 0], ["Fe", "4h", 0, 0.167, 0.5], ["Rh", "2d", 0, 0.5, 0.5], ["O", "4i", 0.2409, 0, 0.7337], ["O", "8j", 0.2461, 0.3316, 0.7332]], "relaxed_in": "r²SCAN+U (U = 2.5 eV on Fe)", "starting_structure": "a guess, made by putting other elements into another crystal's structure, and relaxing or resizing it with learned potentials"}, "ground_state": {"method": "r²SCAN+U", "program": "dft", "energy_above_hull_meV_per_atom": 3, "band_gap_eV": 1.79, "magnetic_order": "antiferromagnetic"}, "run_times": {"this_property": ["HSE06 single point with band energies (24 atoms, 32 k-points, bands at 4 k-points, spin-polarised): 54 s on 16 vCPUs (Intel Xeon)."]}}